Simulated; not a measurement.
{"material": "amorphous SiO₂/largely crystalline HfO₂ with an oxide layer of P, at 10.9×10¹⁴ cations/cm²", "family": "thinner and thicker dipole layers between amorphous silica and largely crystalline hafnia", "design": {"dopant": "P", "codopant": null, "share": 50, "cations": 12}, "added_cations_1e14_per_cm2": {"P": 10.88}, "method": "Learned potentials made this structure. NEP89 quenched the two films, and PET-MAD relaxed them, and then, with every mass set to 25 u, melted the middle of the stack at 5000 K, held it at 3200 K for 4.5 ps, cooled it to 1400 K in 9 ps and then to 100 K, and relaxed it. r²SCAN at 500 eV (PAW, Γ point, dipole correction) then relaxed it for up to 12 steps, towards 0.12 eV/Å. Atoms tagged 0 stayed where the potentials put them, and those tagged 2 moved as one body. The undoped stacks' and crystalline oxides' values were calculated beforehand in the DFT code, with the same PAW files. A threshold shift is the vacuum step of a blank, which is the same stack with a layer of HfO₂, less this stack's. In trials with P alone, at eight cations a cell, no chain of bonds joined the silica to the hafnia in 3 of 16 cells. The shift of such a cell is that of two separate faces with the oxide between them, and not of a bonded gate stack. The blank's layer has as many cations as this one. What HSE06 adds to the blank is taken from a blank with eight. No cell was tested for whether bonds still join the silica to the hafnia.", "check_against_measurements": "At this dose the method failed its check. With La, Al and Y, mean shifts from the blank were 0.37 V off, where predicting no shift gives 0.29, though the three came out in the measured order. From the stack with no layer, which wasn't the check's zero, they were 0.20 V off. The measured values were interpolated or scaled from other doses, and the other elements and quantities are unchecked at this one. No measured shift was compared for P.", "limits": "There is no silicon channel, gate metal or fixed charge, and the layer was put at the interface by hand. The potentials have no explicit long-range electrostatics. PET-MAD's energies favour large dipoles more than r²SCAN's do, so it probably exaggerates differences between layers. The slab's free faces can set its gap. The melt's height is fixed by an assumed volume for each oxide, which the added thickness mostly repeats.", "note": "This is one small glass. Its step scatters from glass to glass by 0.6 to 1.2 V, depending on the layer, so only the mean of many is a prediction. A state's shares are as the DFT code divides it among the atoms, and another division would give other shares.", "zero_of_the_shifts": "The blank only adds HfO₂ to HfO₂, which should shift nothing, yet its vacuum step lies 0.41 ± 0.05 V from that of the stack with no layer, for an unknown cause. So the zero of these shifts is unsure by about that much, and those from the blank were mostly more negative than the measured ones.", "threshold_shift_of_all_cells_V": {"mean": -1.039, "standard_error": 0.156, "cells": 119, "mean_from_the_stack_with_no_layer": -0.634}, "r2SCAN": {"vacuum_step_hafnia_less_silica_eV": -0.072, "slab_gap_eV": 3.744, "highest_filled_state_shares": {"O": 0.96, "Si": 0.0, "Hf": 0.04, "P": 0.0}, "lowest_empty_state_shares": {"O": 0.39, "Si": 0.0, "Hf": 0.6, "P": 0.01}, "threshold_shift_V": -1.164, "largest_force_left_eV_per_angstrom": 1.564, "dopants": {"P": {"effective_coordination_number": 3.87, "oxygen_bond_angstrom": 1.54, "share_of_its_oxygens_on_Si": 0.1, "share_of_its_oxygens_on_Hf": 0.67}}, "Si_O_Si_bridges": 46, "oxygens_on_one_Si": 4, "O_O_bonds": 0}, "structure_from_the_learned_potentials": {"cell_angstrom": [10.5, 10.5, 32.0], "elements": "O Si O O Si Si O O O O O Si O Si O Si O O Si O O O O Si Si O Si O Si O Si O O O Si Si O O Si O O O Si O Si O Si Si Si O O O Si Si O O O Si O O O O O O O Si O O O O O O O O O Hf Hf O O O O O O O O Hf O O O O O O O Hf O O O O O O Hf Hf O O O O Hf O Hf Hf O O O Hf Hf O O O O Hf O O O Hf O Hf O O O Hf Hf Hf O Hf O Hf O Hf Hf Hf Hf O O Hf P P O O O P O O O P P O O O O O P O O O P P P P O O O O P O P O O O O O O O O O O O", "tags": "100000110010011000101101101111001010101110010001001100001110001000001010212211122222122112221212211112211111122111121221112122222222221111221111111111111111111111111111111111111111111111", "positions_angstrom": [[8.254, 9.511, 9.51], [5.124, 1.172, 6.1], [5.323, 3.706, 8.438], [8.865, 1.651, 5.803], [7.66, 2.62, 6.322], [10.136, 1.412, 6.774], [7.551, 0.865, 12.279], [3.766, 0.449, 10.28], [8.237, 4.099, 6.07], [4.528, 6.225, 8.444], [10.465, 8.946, 11.962], [8.641, 9.618, 7.93], [7.549, 8.554, 5.079], [3.549, 0.913, 11.826], [3.27, 2.489, 11.752], [0.167, 6.698, 8.464], [8.772, 8.165, 7.228], [3.753, 8.69, 8.906], [2.912, 9.991, 9.29], [9.89, 0.076, 7.652], [10.021, 4.353, 10.132], [4.862, 0.647, 12.736], [0.75, 8.021, 7.668], [9.776, 7.602, 11.362], [1.545, 9.275, 11.854], [2.434, 0.303, 7.964], [7.236, 8.616, 10.436], [8.187, 7.756, 11.403], [2.354, 3.386, 10.776], [3.24, 4.237, 9.752], [5.025, 7.752, 8.489], [9.002, 6.321, 5.26], [6.366, 1.805, 10.141], [10.246, 2.674, 7.802], [7.681, 1.971, 11.092], [6.013, 2.256, 8.635], [0.387, 0.01, 17.705], [3.163, 4.462, 7.041], [10.229, 2.845, 9.473], [1.591, 4.424, 11.746], [6.203, 9.379, 11.41], [3.552, 1.296, 5.72], [1.809, 5.321, 6.739], [2.251, 0.113, 12.444], [9.44, 5.14, 6.288], [1.423, 5.681, 8.292], [2.34, 0.419, 6.354], [0.039, 4.784, 11.651], [8.935, 7.883, 5.62], [7.305, 10.165, 7.206], [1.77, 9.338, 10.254], [9.694, 3.877, 12.716], [4.047, 4.688, 8.433], [1.264, 8.144, 6.119], [5.156, 1.198, 7.738], [0.493, 4.634, 6.018], [6.277, 7.752, 9.493], [6.292, 10.398, 12.646], [9.07, 1.949, 10.236], [9.471, 5.82, 7.766], [0.996, 1.225, 5.949], [10.416, 8.448, 5.216], [10.32, 6.299, 12.123], [2.024, 6.709, 5.872], [6.22, 2.295, 5.61], [6.49, 9.203, 6.158], [7.465, 2.416, 7.926], [5.609, 8.139, 7.013], [10.232, 7.303, 9.849], [2.268, 9.375, 5.832], [1.236, 2.453, 9.996], [5.518, 10.246, 5.423], [4.35, 4.978, 26.871], [2.442, 7.772, 22.431], [6.834, 10.227, 25.104], [8.309, 3.228, 26.49], [7.648, 2.354, 22.601], [4.602, 6.492, 21.256], [5.674, 0.072, 21.051], [1.584, 3.224, 25.105], [4.352, 8.476, 26.868], [6.831, 3.229, 25.108], [9.556, 3.236, 24.903], [4.352, 1.477, 26.868], [3.46, 6.012, 18.379], [5.719, 4.978, 25.398], [4.309, 10.23, 24.911], [7.497, 7.674, 22.762], [3.584, 2.594, 21.058], [1.584, 6.724, 25.107], [1.91, 1.472, 26.918], [9.604, 1.48, 26.857], [1.191, 4.57, 17.051], [0.471, 4.975, 25.39], [0.197, 8.837, 22.988], [7.164, 8.479, 26.919], [1.909, 4.972, 26.92], [9.555, 2.444, 22.069], [9.709, 6.638, 18.841], [1.404, 7.651, 17.334], [9.851, 4.635, 18.369], [0.474, 8.474, 25.388], [4.306, 6.73, 24.912], [0.444, 5.06, 23.302], [6.588, 7.681, 20.295], [4.636, 8.504, 18.302], [7.236, 9.116, 21.517], [0.195, 4.331, 20.07], [2.568, 6.202, 16.658], [0.474, 1.474, 25.387], [7.165, 1.477, 26.918], [5.566, 9.251, 22.995], [5.009, 0.479, 18.429], [5.08, 6.725, 19.279], [9.896, 4.447, 21.907], [1.91, 8.476, 26.918], [9.071, 8.637, 20.402], [6.833, 6.727, 25.108], [1.587, 10.225, 25.102], [6.774, 6.065, 21.941], [2.991, 3.043, 17.774], [1.605, 2.318, 15.744], [9.603, 4.98, 26.864], [10.365, 0.472, 21.974], [9.604, 8.476, 26.859], [8.31, 6.726, 26.492], [4.304, 3.233, 24.913], [9.557, 6.728, 24.903], [7.162, 4.977, 26.921], [3.055, 3.223, 26.497], [8.31, 10.226, 26.488], [5.721, 1.477, 25.397], [9.56, 10.228, 24.903], [3.056, 10.224, 26.494], [7.897, 4.368, 22.513], [3.951, 2.034, 19.253], [1.184, 1.536, 23.077], [3.655, 6.144, 22.95], [3.056, 6.724, 26.497], [5.722, 8.478, 25.396], [2.965, 2.498, 22.949], [5.514, 5.251, 23.285], [3.008, 8.105, 15.272], [1.485, 9.317, 16.456], [8.174, 4.189, 12.998], [5.07, 0.12, 22.465], [6.853, 2.632, 20.802], [6.903, 2.726, 16.471], [5.592, 3.152, 18.768], [7.658, 3.783, 15.824], [6.535, 9.608, 14.063], [5.826, 1.362, 23.198], [3.617, 0.481, 22.552], [0.703, 1.033, 18.79], [4.614, 9.815, 17.558], [8.928, 4.339, 16.47], [0.776, 8.719, 14.64], [7.972, 3.336, 14.318], [1.636, 6.251, 14.575], [6.778, 5.108, 15.467], [1.9, 7.701, 14.241], [6.227, 6.329, 17.555], [2.155, 0.989, 19.194], [5.594, 9.755, 16.317], [5.855, 6.162, 16.103], [1.669, 3.048, 17.005], [1.194, 8.413, 21.899], [6.713, 8.985, 15.477], [7.445, 3.394, 11.86], [2.252, 8.019, 12.743], [3.24, 10.125, 16.961], [8.334, 0.298, 22.19], [6.749, 3.619, 19.62], [8.886, 6.176, 21.095], [9.623, 7.239, 20.252], [7.764, 5.578, 13.054], [6.105, 7.509, 15.293], [0.498, 2.489, 18.047], [1.325, 9.679, 21.068], [2.848, 4.441, 22.792], [4.424, 5.78, 15.821], [6.357, 5.04, 20.089], [10.253, 1.02, 19.954], [8.128, 3.742, 18.976], [8.04, 9.023, 16.058], [0.588, 7.276, 20.895]]}, "structure_after_r2SCAN": {"cell_angstrom": [10.5, 10.5, 32.0], "elements": "O Si O O Si Si O O O O O Si O Si O Si O O Si O O O O Si Si O Si O Si O Si O O O Si Si O O Si O O O Si O Si O Si Si Si O O O Si Si O O O Si O O O O O O O Si O O O O O O O O O Hf Hf O O O O O O O O Hf O O O O O O O Hf O O O O O O Hf Hf O O O O Hf O Hf Hf O O O Hf Hf O O O O Hf O O O Hf O Hf O O O Hf Hf Hf O Hf O Hf O Hf Hf Hf Hf O O Hf P P O O O P O O O P P O O O O O P O O O P P P P O O O O P O P O O O O O O O O O O O", "tags": "100000110010011000101101101111001010101110010001001100001110001000001010212211122222122112221212211112211111122111121221112122222222221111221111111111111111111111111111111111111111111111", "positions_angstrom": [[8.257, 9.539, 9.504], [5.124, 1.172, 6.1], [5.323, 3.706, 8.438], [8.865, 1.651, 5.803], [7.66, 2.62, 6.322], [10.136, 1.412, 6.774], [7.565, 0.973, 12.27], [3.768, 0.459, 10.272], [8.237, 4.099, 6.07], [4.528, 6.225, 8.444], [10.419, 9.02, 11.88], [8.641, 9.618, 7.93], [7.549, 8.554, 5.079], [3.542, 0.937, 11.815], [3.264, 2.51, 11.73], [0.167, 6.698, 8.464], [8.772, 8.165, 7.228], [3.753, 8.69, 8.906], [2.917, 9.994, 9.287], [9.89, 0.076, 7.652], [10.024, 4.386, 10.132], [4.862, 0.692, 12.721], [0.75, 8.021, 7.668], [9.751, 7.645, 11.334], [1.509, 9.31, 11.826], [2.434, 0.303, 7.964], [7.227, 8.66, 10.423], [8.166, 7.798, 11.384], [2.345, 3.426, 10.781], [3.234, 4.289, 9.768], [5.025, 7.752, 8.489], [9.002, 6.321, 5.26], [6.362, 1.808, 10.133], [10.246, 2.674, 7.802], [7.678, 2.045, 11.063], [6.013, 2.256, 8.635], [-0.078, 0.281, 17.326], [3.163, 4.462, 7.041], [10.238, 2.88, 9.468], [1.55, 4.411, 11.782], [6.22, 9.487, 11.362], [3.552, 1.296, 5.72], [1.809, 5.321, 6.739], [2.24, 0.136, 12.419], [9.44, 5.14, 6.288], [1.423, 5.681, 8.292], [2.34, 0.419, 6.354], [0.009, 4.815, 11.667], [8.935, 7.883, 5.62], [7.305, 10.165, 7.206], [1.767, 9.35, 10.234], [9.592, 3.958, 12.723], [4.047, 4.688, 8.433], [1.264, 8.144, 6.119], [5.156, 1.198, 7.738], [0.493, 4.634, 6.018], [6.265, 7.782, 9.499], [6.313, 10.492, 12.609], [9.073, 1.995, 10.228], [9.471, 5.82, 7.766], [0.996, 1.225, 5.949], [10.416, 8.448, 5.216], [10.311, 6.347, 12.089], [2.024, 6.709, 5.872], [6.22, 2.295, 5.61], [6.49, 9.203, 6.158], [7.465, 2.416, 7.926], [5.609, 8.139, 7.013], [10.198, 7.328, 9.822], [2.268, 9.375, 5.832], [1.245, 2.492, 9.979], [5.518, 10.246, 5.423], [3.925, 5.098, 26.571], [2.186, 8.184, 22.129], [6.41, 10.346, 24.803], [7.885, 3.347, 26.19], [7.388, 2.916, 22.594], [4.58, 7.139, 21.091], [4.524, 1.571, 20.463], [1.16, 3.344, 24.804], [3.928, 8.596, 26.568], [6.407, 3.348, 24.808], [9.132, 3.355, 24.603], [3.928, 1.596, 26.568], [3.237, 6.54, 18.418], [5.295, 5.098, 25.098], [3.885, 10.349, 24.611], [6.707, 8.269, 22.732], [2.258, 3.017, 20.634], [1.16, 6.843, 24.807], [1.485, 1.592, 26.618], [9.18, 1.599, 26.556], [0.659, 5.047, 17.0], [0.046, 5.094, 25.09], [-0.134, 8.908, 22.836], [6.739, 8.598, 26.619], [1.484, 5.091, 26.62], [9.121, 2.923, 21.529], [9.067, 7.355, 18.753], [1.005, 7.861, 17.294], [9.317, 5.405, 18.081], [0.05, 8.593, 25.087], [3.881, 6.849, 24.612], [0.296, 4.799, 22.958], [6.366, 8.586, 19.848], [4.325, 9.034, 17.96], [6.808, 9.639, 21.421], [-0.244, 4.945, 19.661], [2.276, 6.429, 16.736], [0.05, 1.593, 25.086], [6.74, 1.596, 26.618], [4.888, 10.2, 21.995], [4.514, 1.1, 17.855], [4.943, 7.367, 19.079], [9.551, 4.879, 21.518], [1.485, 8.595, 26.618], [8.815, 9.304, 20.519], [6.409, 6.846, 24.808], [1.162, 10.344, 24.801], [6.476, 6.442, 21.913], [2.538, 3.569, 17.451], [1.153, 3.074, 15.355], [9.178, 5.099, 26.564], [9.806, 0.884, 21.525], [9.18, 8.595, 26.559], [7.886, 6.845, 26.191], [3.88, 3.352, 24.613], [9.133, 6.848, 24.602], [6.738, 5.096, 26.621], [2.63, 3.343, 26.197], [7.886, 10.345, 26.188], [5.297, 1.596, 25.096], [9.136, 10.347, 24.602], [2.632, 10.343, 26.194], [7.731, 4.916, 22.519], [3.402, 2.534, 19.092], [0.415, 1.75, 22.903], [3.414, 6.622, 22.627], [2.632, 6.843, 26.197], [5.298, 8.597, 25.096], [1.982, 3.127, 22.638], [5.192, 5.456, 22.984], [2.692, 8.174, 15.294], [1.075, 9.464, 16.292], [8.066, 4.318, 12.907], [4.468, 1.165, 21.945], [6.55, 3.356, 20.796], [6.64, 3.095, 16.45], [5.111, 3.764, 18.812], [7.322, 4.114, 15.68], [6.666, 9.711, 13.993], [5.529, 1.938, 22.838], [3.144, 1.452, 22.664], [0.329, 1.336, 18.366], [4.187, 10.32, 17.15], [8.546, 4.837, 16.221], [0.494, 8.733, 14.484], [7.7, 3.528, 14.228], [1.402, 6.29, 14.524], [6.362, 5.346, 15.215], [1.668, 7.725, 14.201], [5.962, 6.621, 17.372], [1.792, 1.208, 18.692], [5.108, 10.132, 15.834], [5.5, 6.404, 15.95], [1.18, 3.534, 16.741], [0.891, 8.834, 21.724], [6.342, 9.188, 15.439], [7.399, 3.5, 11.746], [2.157, 8.048, 12.732], [2.776, 10.442, 16.531], [7.843, 0.832, 22.043], [6.384, 4.19, 19.526], [8.597, 6.855, 21.152], [9.259, 7.878, 20.192], [7.692, 5.716, 12.91], [5.674, 7.751, 15.116], [0.093, 2.768, 17.684], [1.005, 10.181, 21.036], [2.617, 5.007, 22.437], [4.072, 5.952, 15.803], [6.18, 5.7, 19.949], [9.895, 1.325, 19.549], [7.714, 4.285, 18.752], [7.456, 9.108, 16.379], [0.31, 7.815, 20.558]]}, "run_times": ["melt and quench of 2 cells with the learned potential PET-MAD, 64 runs (186 atoms): 3,452 to 8,199 s each on 4 vCPUs (AMD EPYC, Intel Xeon).", "r²SCAN relaxation, 126 runs (186 atoms): 158 to 898 s each on 16 vCPUs (AMD EPYC, Intel Xeon).", "HSE06 single point, 4 runs (186 atoms): 742 to 1,096 s each on 16 vCPUs (AMD EPYC)."]}